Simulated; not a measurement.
{"material": "HfNi₂Ga on Si(110)", "family": "metallic compounds on silicon and germanium", "design": {"semiconductor": "Si", "face": "(110)", "contact": "HfNi2Ga"}, "name": "HfNi₂Ga on Si(110)", "semiconductor": "Si", "semiconductor_face": "(110)", "contact": "HfNi2Ga", "contact_structure": "relaxed from COD 1523077", "contact_space_group": "Fm-3m", "spin": "none, so any magnetic order is left out", "terminating_element": null, "segregated_element": null, "method": "Periodic cells of alternating semiconductor and contact, each with two interfaces and its own orientation of the contact, which takes the strain. The learned potential PET-MAD chose each cell's endings and arrangement. Our DFT code then relaxed all but the semiconductor's middle in r²SCAN (PAW, 480 eV). A barrier joins r²SCAN's Fermi level to the bulk's HSE06 band edges through the electrostatic potential in that middle, with spin–orbit coupling in the valence edge. It and the interface energy are means of the cell's two interfaces. The interface energy is against the bulk semiconductor and the strained contact, whose strain energy is the learned potential's, at the chemical potentials given, which are in the middle of any range that is left free, and against the pure element for any added atoms. That with no reservoir has each cell at the potentials that favour it least, of those that the two crystals allow. A relaxation has settled once its forces are under 0.12 eV/Å and the next step promises under 0.03 eV, or once they are under 0.35 eV/Å and two steps have gained under 0.03 eV.", "check_against_measurements": {"summary": "This method failed its comparison with measurements on such contacts. Against published barriers of 12 compound contacts on Si and Ge, half of them sputtered nitrides and most with one reading, it was 0.30 eV off (root mean square). The difference between two contacts was 0.36 eV off, which is worse than the 0.26 eV of predicting none, and had the right sign in only 7 of 18 pairs that differ by 0.2 eV or more. Three of the nitrides, including the worst miss, had an amorphous layer at the interface, which the calculation lacks, but it fails without them too. SiGe and interface energies are unchecked. So these values are this method's, and aren't known to be a real contact's.", "properties": {}}, "notes": ["every interface is clean and at 0 K; the search lets the outer 3 to 4 Å of each crystal mix, which for a reactive metal can take up most or all of the contact, as that may be only 11 Å thick", "the search is short and can miss the lowest arrangement, and the barriers have no image lowering or band bending", "the k-mesh is shifted to leave out the zone's centre, so states at a band's very edge aren't sampled; a negative barrier means that the Fermi level lies in the band, and its size is rough", "VASP supplied the band edges' small steps from the k-mesh to the true extrema, and the spin–orbit shift"], "caution": "Some of these results are doubtful; see the notes after them.", "electron_barrier_eV": 0.43, "hole_barrier_eV": 0.69, "hse06_band_gap_eV": 1.12, "interface_energy_J_per_m2": 0.25, "interface_energy_with_no_reservoir_J_per_m2": 0.84, "values_are": "means over the cells", "cells_without_a_result": 0, "barrier_standard_error_eV": 0.11, "barrier_standard_error_is": "from these cells' scatter", "chemical_potentials_against_the_elements_eV": {"Si": 0.0, "Hf": -0.74, "Ni": -0.37, "Ga": -0.74}, "cells": [{"contact_face": "(100)", "contact_strains_percent": [1.0, -4.8], "area_angstrom2": 104.6, "formula": "Ga24Hf26Ni62Si140", "electron_barrier_eV": 0.32, "hole_barrier_eV": 0.8, "interface_energy_J_per_m2": 0.22, "depth_of_the_deepest_atom_whose_bonding_differs_from_the_bulks_angstrom": 3.8, "k_mesh": [4, 2, 1], "largest_force_eV_per_angstrom": 0.042, "relaxation_settled": true, "thickest_mixed_layer_angstrom": 2.8, "contact_atoms": 112, "contact_atoms_over_3.6_angstrom_from_the_semiconductors": 61, "structure_from_the_learned_potential": {"lattice_angstrom": [[-7.693, 5.44, 0.0], [-3.846, -10.879, 0.0], [0.248, 5.467, 40.19]], "species": ["Ni", "Ni", "Ni", "Ni", "Ni", "Ni", "Ni", "Ni", "Ni", "Ni", "Ni", "Ni", "Ga", "Ga", "Ga", "Ga", "Ga", "Ga", "Hf", "Hf", "Hf", "Hf", "Hf", "Hf", "Ni", "Ni", "Ni", "Ni", "Ni", "Ni", "Ni", "Ni", "Ni", "Si", "Si", "Si", "Ni", "Si", "Si", "Si", "Si", "Si", "Si", "Si", "Ni", "Ni", "Ni", "Hf", "Si", "Si", "Si", "Si", "Si", "Si", "Si", "Si", "Si", "Si", "Si", "Si", "Si", "Si", "Si", "Si", "Si", "Si", "Si", "Si", "Si", "Si", "Si", "Si", "Si", "Si", "Si", "Si", "Si", "Si", "Si", "Si", "Si", "Si", "Si", "Si", "Si", "Si", "Si", "Si", "Si", "Si", "Si", "Si", "Si", "Si", "Si", "Si", "Si", "Si", "Si", "Si", "Si", "Si", "Si", "Si", "Si", "Si", "Si", "Si", "Si", "Si", "Si", "Si", "Si", "Si", "Si", "Si", "Si", "Si", "Si", "Si", "Si", "Si", "Si", "Si", "Si", "Si", "Si", "Si", "Si", "Si", "Si", "Si", "Si", "Si", "Si", "Si", "Si", "Si", "Si", "Si", "Si", "Si", "Si", "Si", "Si", "Si", "Si", "Si", "Si", "Si", "Si", "Si", "Si", "Si", "Si", "Si", "Si", "Si", "Si", "Si", "Si", "Si", "Si", "Si", "Si", "Si", "Si", "Si", "Ni", "Hf", "Ni", "Si", "Ni", "Si", "Si", "Si", "Ni", "Si", "Si", "Si", "Si", "Si", "Si", "Ni", "Ni", "Ni", "Ni", "Ni", "Ni", "Ni", "Ni", "Ni", "Hf", "Hf", "Hf", "Hf", "Hf", "Ga", "Hf", "Ga", "Ga", "Ga", "Ga", "Ga", "Ni", "Ni", "Ni", "Ni", "Ni", "Ni", "Ni", "Ni", "Ni", "Ni", "Ni", "Ni", "Ga", "Ga", "Ga", "Ga", "Ga", "Ga", "Hf", "Hf", "Hf", "Hf", "Hf", "Hf", "Ni", "Ni", "Ni", "Ni", "Ni", "Ni", "Ni", "Ni", "Ni", "Ni", "Ni", "Ni", "Ga", "Ga", "Ga", "Ga", "Ga", "Ga", "Hf", "Hf", "Hf", "Hf", "Hf", "Hf"], "cartesian_positions_angstrom": [[-8.996, 0.647, -18.053], [-4.841, -6.507, -18.125], [-7.747, -5.538, -18.106], [-5.828, -9.247, -18.164], [-6.689, -3.076, -17.908], [-4.819, 2.667, -17.99], [-3.009, -0.948, -18.017], [-10.639, -4.585, -17.894], [-4.023, -3.817, -17.917], [-10.031, -1.994, -17.794], [-7.088, 3.82, -17.546], [-5.398, 0.093, -17.632], [-6.686, -7.372, -16.968], [-1.003, -0.112, -16.721], [-8.782, -3.714, -16.641], [-4.805, -1.966, -16.572], [-6.711, 1.732, -16.473], [-3.145, -5.597, -16.504], [-7.702, -1.028, -16.619], [-1.791, -2.803, -16.572], [-5.959, -4.797, -16.091], [-4.173, -8.309, -16.081], [-9.056, -6.457, -15.86], [-3.668, 1.038, -15.97], [-5.761, 0.002, -14.964], [-7.532, 3.581, -14.92], [-9.706, -1.972, -14.934], [-3.72, -3.625, -14.919], [-1.878, -0.538, -14.605], [-6.315, -7.299, -14.715], [-7.762, -3.527, -14.542], [-5.777, -2.317, -14.441], [-7.831, 1.091, -14.311], [-2.162, -5.212, -14.195], [-5.846, 2.215, -14.1], [-3.906, -1.192, -14.063], [-4.2, -6.004, -13.976], [-7.698, -1.176, -13.899], [-7.467, -5.617, -13.691], [-5.9, -9.337, -13.798], [-1.763, -2.789, -13.829], [-9.627, -4.004, -13.527], [-0.054, 0.028, -13.469], [-5.46, -4.239, -13.354], [-3.916, -8.406, -13.251], [-9.588, -6.424, -13.145], [-3.936, 2.543, -13.003], [-5.783, 0.065, -12.331], [-3.906, -6.597, -11.802], [-5.771, -8.175, -11.632], [-7.653, -6.596, -11.532], [-5.74, 2.708, -11.536], [-3.781, -1.427, -11.495], [-9.785, -2.761, -11.497], [-1.776, -2.598, -11.51], [-7.73, -1.613, -11.502], [-7.584, 4.232, -11.437], [-5.696, -2.858, -11.444], [-3.838, -5.46, -9.71], [-1.9, -4.104, -9.708], [-7.681, -0.037, -9.679], [-5.757, -9.487, -9.659], [-3.829, 0.032, -9.626], [-5.76, 1.366, -9.593], [-7.702, -5.381, -9.549], [-9.634, -4.04, -9.546], [-3.829, -10.822, -9.51], [-5.738, -4.109, -9.498], [-1.921, -2.752, -7.74], [-3.832, -6.787, -7.741], [-5.764, -8.147, -7.722], [-3.832, -1.363, -7.706], [-7.662, -1.354, -7.699], [-7.697, -6.807, -7.686], [-5.785, 2.732, -7.668], [-7.713, 4.072, -7.664], [-5.747, -2.711, -7.641], [-9.6, -2.685, -7.654], [-5.767, -4.089, -5.747], [-5.761, 1.348, -5.764], [-1.928, -4.078, -5.785], [-5.762, -9.503, -5.785], [-9.613, -4.078, -5.76], [-3.828, 0.002, -5.779], [-7.698, -5.441, -5.764], [-0.002, 0.005, -5.756], [-3.845, -5.445, -5.79], [-7.692, 0.009, -5.774], [-3.846, -1.36, -3.846], [-7.693, -6.8, -3.846], [-7.693, 4.08, -3.846], [-3.846, -6.8, -3.846], [-7.693, -1.36, -3.846], [-5.77, -8.159, -3.846], [-5.77, -2.72, -3.846], [-9.616, -2.72, -3.846], [-1.923, -2.72, -3.846], [-5.77, 2.72, -3.846], [-5.77, -9.519, -1.923], [-5.77, -4.08, -1.923], [-9.616, -4.08, -1.923], [-1.923, -4.08, -1.923], [-5.77, 1.36, -1.923], [-3.846, -5.44, -1.923], [-3.846, 0.0, -1.923], [-7.693, 0.0, -1.923], [0.0, 0.0, -1.923], [-7.693, -5.44, -1.923], [-3.846, -6.8, 0.0], [-3.846, -1.36, 0.0], [-7.693, -1.36, 0.0], [-7.693, 4.08, 0.0], [-7.693, -6.8, 0.0], [-1.923, -2.72, 0.0], [-5.77, -8.159, 0.0], [-5.77, 2.72, 0.0], [-9.616, -2.72, 0.0], [-5.77, -2.72, 0.0], [-1.923, -4.08, 1.923], [-5.77, -9.519, 1.923], [-5.77, 1.36, 1.923], [-9.616, -4.08, 1.923], [-5.77, -4.08, 1.923], [0.0, 0.0, 1.923], [-3.846, -5.44, 1.923], [-7.693, -5.44, 1.923], [-7.693, 0.0, 1.923], [-3.846, 0.0, 1.923], [-7.693, 4.08, 3.846], [-3.846, -6.8, 3.846], [-7.693, -6.8, 3.846], [-7.693, -1.36, 3.846], [-3.846, -1.36, 3.846], [-9.616, -2.72, 3.846], [-1.923, -2.72, 3.846], [-5.77, -2.72, 3.846], [-5.77, 2.72, 3.846], [-5.77, -8.159, 3.846], [-9.638, -4.082, 5.786], [-1.91, -4.039, 5.801], [-5.77, -4.119, 5.706], [-5.782, 1.356, 5.79], [-5.763, -9.533, 5.776], [-7.72, 0.009, 5.749], [0.003, -0.017, 5.798], [-3.842, 0.007, 5.775], [-7.718, -5.437, 5.761], [-3.819, -5.421, 5.746], [-5.781, -2.682, 7.52], [-7.727, -1.413, 7.603], [-3.845, -6.771, 7.676], [-1.896, -2.715, 7.77], [-3.834, -1.388, 7.666], [-5.787, 2.721, 7.742], [-9.648, -2.766, 7.743], [-7.712, -6.809, 7.68], [-5.77, -8.133, 7.682], [-7.701, 4.132, 7.79], [-5.754, -4.02, 9.37], [-3.879, -5.387, 9.576], [-7.685, -0.142, 9.524], [-1.852, -4.147, 9.656], [-7.638, -5.382, 9.557], [-5.795, 1.283, 9.691], [-3.914, -0.137, 9.634], [-0.123, 0.136, 9.73], [-9.493, -3.995, 9.865], [-5.925, -9.108, 9.798], [-3.739, -8.389, 9.468], [-5.782, 3.927, 10.65], [-5.824, -0.549, 11.288], [-5.812, -2.868, 11.381], [-2.157, 0.019, 11.087], [-8.039, -1.304, 11.557], [-4.378, -5.92, 11.804], [-9.046, 1.797, 11.903], [-8.372, -3.546, 12.009], [-10.368, -2.45, 11.621], [-3.779, -1.451, 11.729], [-7.609, -5.772, 11.987], [-5.57, 1.552, 12.182], [-3.321, 2.581, 11.67], [-0.242, -0.195, 12.231], [-4.79, -8.782, 11.942], [-3.639, -3.662, 12.348], [-2.22, -5.785, 12.561], [-6.012, -6.884, 13.02], [-7.176, 3.015, 12.754], [-6.025, -4.393, 12.948], [-7.506, 0.404, 13.008], [-1.899, -1.677, 12.998], [-9.657, -5.654, 13.022], [-6.619, -1.885, 13.999], [-8.42, -7.473, 14.279], [-3.006, 0.582, 13.671], [-10.618, -3.519, 14.164], [-4.242, -5.459, 14.525], [-7.884, -4.505, 14.428], [-8.785, 1.907, 14.737], [-3.768, -2.576, 14.457], [-5.754, 0.879, 14.659], [-5.528, -8.133, 14.859], [-7.597, 4.523, 14.688], [-9.325, -1.003, 14.729], [-5.781, -3.63, 15.658], [-9.469, -5.556, 15.907], [-7.438, -0.183, 15.947], [-6.535, -6.128, 15.683], [-2.205, -1.073, 15.56], [-8.41, -2.783, 15.957], [-4.791, -0.959, 15.841], [-6.541, 2.686, 16.055], [-4.637, -9.92, 16.07], [-3.674, 1.599, 16.036], [-3.557, -7.364, 16.244], [-2.555, -4.857, 16.357], [-6.452, -1.968, 17.45], [-4.645, -5.52, 17.55], [-10.36, -3.808, 17.468], [-8.52, -7.284, 17.473], [-2.755, -0.024, 17.647], [-8.432, 1.691, 17.625], [-7.685, 4.418, 17.543], [-5.615, 0.79, 17.6], [-3.646, -2.814, 17.315], [-9.218, -1.128, 17.758], [-7.484, -4.612, 17.557], [-5.683, -8.133, 17.64], [-9.563, -5.54, 19.051], [-3.777, 1.858, 19.06], [-1.94, -1.986, 18.989], [-7.482, 0.138, 19.271], [-5.45, -3.823, 19.133], [-3.573, -7.478, 19.023], [-4.592, -1.144, 19.061], [-2.723, -4.602, 19.07], [-8.771, -3.086, 19.317], [-6.692, -6.397, 19.248], [-4.579, -9.961, 19.099], [-6.525, 2.679, 19.113], [-7.522, -4.608, 20.704], [-5.751, -8.283, 20.66], [-7.557, 4.467, 20.614], [-5.533, 0.786, 20.647], [-3.705, -2.895, 20.668], [-9.398, -0.969, 20.662], [-8.535, 1.858, 20.694], [-6.615, -1.93, 20.427], [-4.528, -5.729, 20.649], [-10.547, -3.707, 20.92], [-8.597, -7.273, 20.741], [-2.742, -0.139, 20.553]]}, "structure_relaxed_in_r2scan": {"lattice_angstrom": [[-7.693, 5.44, 0.0], [-3.846, -10.879, 0.0], [0.238, 5.474, 40.208]], "species": ["Ni", "Ni", "Ni", "Ni", "Ni", "Ni", "Ni", "Ni", "Ni", "Ni", "Ni", "Ni", "Ga", "Ga", "Ga", "Ga", "Ga", "Ga", "Hf", "Hf", "Hf", "Hf", "Hf", "Hf", "Ni", "Ni", "Ni", "Ni", "Ni", "Ni", "Ni", "Ni", "Ni", "Si", "Si", "Si", "Ni", "Si", "Si", "Si", "Si", "Si", "Si", "Si", "Ni", "Ni", "Ni", "Hf", "Si", "Si", "Si", "Si", "Si", "Si", "Si", "Si", "Si", "Si", "Si", "Si", "Si", "Si", "Si", "Si", "Si", "Si", "Si", "Si", "Si", "Si", "Si", "Si", "Si", "Si", "Si", "Si", "Si", "Si", "Si", "Si", "Si", "Si", "Si", "Si", "Si", "Si", "Si", "Si", "Si", "Si", "Si", "Si", "Si", "Si", "Si", "Si", "Si", "Si", "Si", "Si", "Si", "Si", "Si", "Si", "Si", "Si", "Si", "Si", "Si", "Si", "Si", "Si", "Si", "Si", "Si", "Si", "Si", "Si", "Si", "Si", "Si", "Si", "Si", "Si", "Si", "Si", "Si", "Si", "Si", "Si", "Si", "Si", "Si", "Si", "Si", "Si", "Si", "Si", "Si", "Si", "Si", "Si", "Si", "Si", "Si", "Si", "Si", "Si", "Si", "Si", "Si", "Si", "Si", "Si", "Si", "Si", "Si", "Si", "Si", "Si", "Si", "Si", "Si", "Si", "Si", "Si", "Si", "Si", "Ni", "Hf", "Ni", "Si", "Ni", "Si", "Si", "Si", "Ni", "Si", "Si", "Si", "Si", "Si", "Si", "Ni", "Ni", "Ni", "Ni", "Ni", "Ni", "Ni", "Ni", "Ni", "Hf", "Hf", "Hf", "Hf", "Hf", "Ga", "Hf", "Ga", "Ga", "Ga", "Ga", "Ga", "Ni", "Ni", "Ni", "Ni", "Ni", "Ni", "Ni", "Ni", "Ni", "Ni", "Ni", "Ni", "Ga", "Ga", "Ga", "Ga", "Ga", "Ga", "Hf", "Hf", "Hf", "Hf", "Hf", "Hf", "Ni", "Ni", "Ni", "Ni", "Ni", "Ni", "Ni", "Ni", "Ni", "Ni", "Ni", "Ni", "Ga", "Ga", "Ga", "Ga", "Ga", "Ga", "Hf", "Hf", "Hf", "Hf", "Hf", "Hf"], "cartesian_positions_angstrom": [[-8.912, 0.65, -18.043], [-4.832, -6.513, -18.109], [-7.768, -5.531, -18.14], [-5.82, -9.239, -18.168], [-6.694, -3.065, -17.982], [-4.85, 2.684, -17.979], [-2.983, -0.905, -17.989], [-10.616, -4.563, -17.91], [-4.023, -3.802, -17.901], [-9.981, -1.965, -17.831], [-7.108, 3.798, -17.601], [-5.39, 0.122, -17.63], [-6.726, -7.348, -16.948], [-0.947, -0.098, -16.705], [-8.756, -3.682, -16.685], [-4.815, -1.962, -16.589], [-6.768, 1.721, -16.501], [-3.136, -5.59, -16.506], [-7.664, -1.051, -16.58], [-1.82, -2.79, -16.567], [-5.958, -4.781, -16.106], [-4.195, -8.267, -16.068], [-9.153, -6.348, -15.922], [-3.599, 1.026, -15.974], [-5.717, 0.044, -14.947], [-7.517, 3.531, -14.921], [-9.684, -1.934, -14.966], [-3.712, -3.616, -14.902], [-1.86, -0.547, -14.596], [-6.409, -7.353, -14.712], [-7.773, -3.53, -14.554], [-5.787, -2.291, -14.462], [-7.831, 1.041, -14.309], [-2.19, -5.214, -14.186], [-5.862, 2.195, -14.065], [-3.895, -1.208, -14.084], [-4.228, -6.016, -13.994], [-7.711, -1.192, -13.866], [-7.456, -5.633, -13.744], [-5.877, -9.343, -13.78], [-1.746, -2.818, -13.831], [-9.622, -4.021, -13.535], [-0.034, 0.008, -13.464], [-5.495, -4.233, -13.374], [-3.896, -8.436, -13.181], [-9.559, -6.445, -13.155], [-3.938, 2.474, -12.922], [-5.774, 0.044, -12.286], [-3.944, -6.582, -11.812], [-5.775, -8.187, -11.62], [-7.623, -6.592, -11.565], [-5.734, 2.705, -11.522], [-3.771, -1.447, -11.512], [-9.816, -2.78, -11.492], [-1.765, -2.606, -11.513], [-7.759, -1.64, -11.506], [-7.564, 4.225, -11.432], [-5.705, -2.879, -11.46], [-3.844, -5.476, -9.714], [-1.908, -4.11, -9.707], [-7.693, -0.05, -9.7], [-5.764, -9.495, -9.656], [-3.842, 0.029, -9.653], [-5.778, 1.362, -9.592], [-7.714, -5.397, -9.564], [-9.641, -4.044, -9.539], [-3.832, -10.836, -9.505], [-5.744, -4.115, -9.5], [-1.93, -2.754, -7.746], [-3.839, -6.794, -7.74], [-5.768, -8.157, -7.718], [-3.842, -1.36, -7.726], [-7.67, -1.35, -7.708], [-7.699, -6.812, -7.693], [-5.788, 2.726, -7.662], [-7.72, 4.064, -7.658], [-5.758, -2.711, -7.645], [-9.603, -2.686, -7.654], [-5.768, -4.086, -5.75], [-5.762, 1.344, -5.762], [-1.934, -4.077, -5.787], [-5.767, -9.507, -5.781], [-9.614, -4.079, -5.76], [-3.83, -0.006, -5.785], [-7.696, -5.443, -5.77], [-0.005, 0.004, -5.756], [-3.849, -5.448, -5.791], [-7.695, 0.007, -5.779], [-3.846, -1.36, -3.846], [-7.693, -6.8, -3.846], [-7.693, 4.08, -3.846], [-3.846, -6.8, -3.846], [-7.693, -1.36, -3.846], [-5.77, -8.159, -3.846], [-5.77, -2.72, -3.846], [-9.616, -2.72, -3.846], [-1.923, -2.72, -3.846], [-5.77, 2.72, -3.846], [-5.77, -9.519, -1.923], [-5.77, -4.08, -1.923], [-9.616, -4.08, -1.923], [-1.923, -4.08, -1.923], [-5.77, 1.36, -1.923], [-3.846, -5.44, -1.923], [-3.846, 0.0, -1.923], [-7.693, 0.0, -1.923], [0.0, 0.0, -1.923], [-7.693, -5.44, -1.923], [-3.846, -6.8, 0.0], [-3.846, -1.36, 0.0], [-7.693, -1.36, 0.0], [-7.693, 4.08, 0.0], [-7.693, -6.8, 0.0], [-1.923, -2.72, 0.0], [-5.77, -8.159, 0.0], [-5.77, 2.72, 0.0], [-9.616, -2.72, 0.0], [-5.77, -2.72, 0.0], [-1.923, -4.08, 1.923], [-5.77, -9.519, 1.923], [-5.77, 1.36, 1.923], [-9.616, -4.08, 1.923], [-5.77, -4.08, 1.923], [0.0, 0.0, 1.923], [-3.846, -5.44, 1.923], [-7.693, -5.44, 1.923], [-7.693, 0.0, 1.923], [-3.846, 0.0, 1.923], [-7.693, 4.08, 3.846], [-3.846, -6.8, 3.846], [-7.693, -6.8, 3.846], [-7.693, -1.36, 3.846], [-3.846, -1.36, 3.846], [-9.616, -2.72, 3.846], [-1.923, -2.72, 3.846], [-5.77, -2.72, 3.846], [-5.77, 2.72, 3.846], [-5.77, -8.159, 3.846], [-9.64, -4.075, 5.8], [-1.915, -4.049, 5.791], [-5.774, -4.136, 5.707], [-5.774, 1.341, 5.778], [-5.748, -9.53, 5.789], [-7.719, 0.01, 5.744], [0.015, -0.025, 5.8], [-3.826, 0.005, 5.771], [-7.73, -5.448, 5.772], [-3.825, -5.44, 5.759], [-5.782, -2.673, 7.494], [-7.729, -1.415, 7.591], [-3.839, -6.768, 7.702], [-1.884, -2.728, 7.758], [-3.824, -1.397, 7.652], [-5.791, 2.694, 7.73], [-9.65, -2.774, 7.769], [-7.702, -6.834, 7.699], [-5.757, -8.155, 7.711], [-7.69, 4.124, 7.799], [-5.756, -3.963, 9.38], [-3.884, -5.339, 9.562], [-7.654, -0.158, 9.513], [-1.82, -4.15, 9.646], [-7.636, -5.323, 9.518], [-5.766, 1.271, 9.671], [-3.892, -0.144, 9.606], [-0.092, 0.13, 9.714], [-9.495, -3.984, 9.912], [-5.961, -9.122, 9.837], [-3.762, -8.444, 9.455], [-5.727, 3.941, 10.586], [-5.745, -0.525, 11.239], [-5.711, -2.831, 11.393], [-2.08, -0.086, 10.987], [-8.01, -1.316, 11.56], [-4.34, -5.886, 11.785], [-9.08, 1.799, 11.906], [-8.451, -3.509, 12.096], [-10.432, -2.437, 11.626], [-3.708, -1.519, 11.651], [-7.627, -5.695, 11.973], [-5.522, 1.575, 12.156], [-3.36, 2.69, 11.646], [-0.246, -0.228, 12.213], [-4.902, -8.791, 11.992], [-3.658, -3.65, 12.448], [-2.194, -5.79, 12.554], [-6.024, -6.815, 12.987], [-7.132, 3.0, 12.812], [-6.033, -4.359, 12.922], [-7.491, 0.433, 12.944], [-1.892, -1.697, 13.018], [-9.679, -5.634, 12.972], [-6.63, -1.888, 13.966], [-8.43, -7.449, 14.255], [-3.08, 0.55, 13.568], [-10.582, -3.495, 14.176], [-4.247, -5.479, 14.472], [-7.858, -4.498, 14.451], [-8.777, 1.876, 14.697], [-3.752, -2.592, 14.555], [-5.762, 0.889, 14.62], [-5.535, -8.163, 14.762], [-7.65, 4.531, 14.676], [-9.335, -0.964, 14.77], [-5.763, -3.607, 15.731], [-9.517, -5.528, 15.876], [-7.423, -0.154, 15.991], [-6.509, -6.128, 15.656], [-2.256, -0.966, 15.534], [-8.395, -2.753, 15.964], [-4.856, -0.978, 15.841], [-6.584, 2.718, 15.981], [-4.562, -9.889, 16.047], [-3.579, 1.484, 15.936], [-3.601, -7.348, 16.216], [-2.642, -4.764, 16.333], [-6.51, -1.935, 17.527], [-4.676, -5.488, 17.542], [-10.362, -3.768, 17.503], [-8.524, -7.281, 17.418], [-2.745, 0.004, 17.681], [-8.437, 1.723, 17.619], [-7.64, 4.45, 17.534], [-5.589, 0.859, 17.549], [-3.68, -2.741, 17.4], [-9.298, -1.075, 17.72], [-7.503, -4.625, 17.531], [-5.681, -8.125, 17.575], [-9.54, -5.524, 19.077], [-3.745, 1.903, 19.053], [-1.866, -1.868, 19.026], [-7.431, 0.077, 19.168], [-5.522, -3.825, 19.137], [-3.626, -7.486, 19.051], [-4.664, -1.016, 19.102], [-2.739, -4.553, 19.057], [-8.68, -3.018, 19.239], [-6.634, -6.39, 19.203], [-4.638, -9.992, 19.122], [-6.512, 2.72, 19.147], [-7.53, -4.598, 20.691], [-5.712, -8.247, 20.664], [-7.564, 4.464, 20.64], [-5.552, 0.816, 20.627], [-3.706, -2.847, 20.633], [-9.405, -0.964, 20.63], [-8.539, 1.833, 20.648], [-6.602, -1.931, 20.5], [-4.522, -5.679, 20.657], [-10.491, -3.711, 20.874], [-8.55, -7.254, 20.755], [-2.768, -0.078, 20.613]]}}, {"contact_face": "(111)", "contact_strains_percent": [4.3, 2.2], "area_angstrom2": 83.7, "formula": "Ga15Hf21Ni40Si104", "electron_barrier_eV": 0.54, "hole_barrier_eV": 0.57, "interface_energy_J_per_m2": 0.29, "rough_electron_barriers_at_the_semiconductors_upper_and_lower_faces_from_the_field_in_its_middle_eV": [0.35, 0.74], "k_mesh": [4, 4, 1], "largest_force_eV_per_angstrom": 0.086, "relaxation_settled": true, "thickest_mixed_layer_angstrom": 1.9, "contact_atoms": 76, "contact_atoms_over_3.6_angstrom_from_the_semiconductors": 44, "structure_from_the_learned_potential": {"lattice_angstrom": [[-7.693, 0.0, 0.0], [-3.846, -10.879, 0.0], [2.544, -0.141, 37.374]], "species": ["Ga", "Ga", "Ga", "Ga", "Ga", "Ni", "Ni", "Ni", "Ni", "Ni", "Hf", "Hf", "Hf", "Hf", "Hf", "Ni", "Ni", "Ni", "Ni", "Si", "Si", "Si", "Si", "Si", "Si", "Si", "Si", "Ni", "Si", "Si", "Si", "Si", "Si", "Si", "Si", "Si", "Si", "Si", "Si", "Si", "Si", "Si", "Si", "Si", "Si", "Si", "Si", "Si", "Si", "Si", "Si", "Si", "Si", "Si", "Si", "Si", "Si", "Si", "Si", "Si", "Si", "Si", "Si", "Si", "Si", "Si", "Si", "Si", "Si", "Si", "Si", "Si", "Si", "Si", "Si", "Si", "Si", "Si", "Si", "Si", "Si", "Si", "Si", "Si", "Si", "Si", "Si", "Si", "Si", "Si", "Si", "Si", "Si", "Si", "Si", "Si", "Si", "Si", "Si", "Si", "Si", "Si", "Si", "Si", "Si", "Si", "Si", "Si", "Si", "Si", "Si", "Si", "Si", "Si", "Si", "Si", "Hf", "Ni", "Si", "Si", "Si", "Si", "Si", "Si", "Si", "Si", "Ni", "Ni", "Ni", "Ni", "Hf", "Hf", "Hf", "Hf", "Hf", "Ni", "Ni", "Ni", "Ni", "Ni", "Ga", "Ga", "Ga", "Ga", "Ga", "Ni", "Ni", "Ni", "Ni", "Ni", "Hf", "Hf", "Hf", "Hf", "Hf", "Ni", "Ni", "Ni", "Ni", "Ni", "Ga", "Ga", "Ga", "Ga", "Ga", "Ni", "Ni", "Ni", "Ni", "Ni", "Hf", "Hf", "Hf", "Hf", "Hf", "Ni", "Ni", "Ni", "Ni", "Ni"], "cartesian_positions_angstrom": [[-3.701, -6.274, -15.496], [-7.754, -8.403, -15.319], [-3.732, -10.662, -15.239], [-7.698, -4.009, -15.226], [-3.932, -1.937, -15.33], [-2.435, -3.717, -14.481], [-6.118, -9.895, -14.357], [-7.079, -6.203, -14.278], [-10.065, -8.67, -14.408], [-6.325, -2.093, -14.322], [-9.474, -6.2, -13.543], [-5.1, -4.585, -13.676], [-1.582, -1.436, -13.549], [-5.016, -7.746, -13.497], [-4.932, 0.098, -13.285], [-3.901, -10.043, -12.931], [-4.069, -2.396, -12.919], [-7.827, -8.252, -12.842], [-7.841, -4.004, -12.827], [-2.522, -3.962, -12.186], [-6.217, -9.769, -12.048], [-7.104, -6.18, -11.99], [-10.095, -8.457, -11.982], [-6.008, -2.821, -11.76], [-3.713, -6.206, -11.643], [-7.36, -0.928, -11.632], [-3.174, -1.148, -11.312], [-1.298, -2.43, -11.079], [-7.555, -5.424, -9.726], [-5.744, -3.936, -9.625], [-9.736, -9.458, -9.728], [-5.831, -9.631, -9.645], [-1.834, -4.091, -9.616], [-3.834, -5.318, -9.515], [-3.963, 0.022, -9.475], [-3.893, -10.922, -9.499], [-1.912, -2.707, -7.69], [-5.756, -8.152, -7.783], [-5.778, -2.712, -7.637], [-9.598, -8.122, -7.776], [-7.654, -6.786, -7.784], [-3.842, -6.791, -7.698], [-3.868, -1.373, -7.614], [-7.685, -1.372, -7.6], [-9.604, -9.482, -5.809], [-5.764, -9.492, -5.805], [-5.775, -4.105, -5.752], [-1.921, -4.089, -5.772], [-7.695, -5.464, -5.802], [-3.846, -5.448, -5.762], [-3.84, 0.026, -5.743], [0.008, 0.036, -5.74], [-7.693, -6.8, -3.846], [-3.846, -6.8, -3.846], [-3.846, -1.36, -3.846], [-7.693, -1.36, -3.846], [-5.77, -2.72, -3.846], [-1.923, -2.72, -3.846], [-5.77, -8.159, -3.846], [-9.616, -8.159, -3.846], [-5.77, -4.08, -1.923], [-1.923, -4.08, -1.923], [-5.77, -9.519, -1.923], [-9.616, -9.519, -1.923], [-3.846, 0.0, -1.923], [0.0, 0.0, -1.923], [-3.846, -5.44, -1.923], [-7.693, -5.44, -1.923], [-3.846, -1.36, 0.0], [-7.693, -1.36, 0.0], [-3.846, -6.8, 0.0], [-7.693, -6.8, 0.0], [-5.77, -8.159, 0.0], [-9.616, -8.159, 0.0], [-1.923, -2.72, 0.0], [-5.77, -2.72, 0.0], [-5.77, -9.519, 1.923], [-9.616, -9.519, 1.923], [-1.923, -4.08, 1.923], [-5.77, -4.08, 1.923], [-3.846, -5.44, 1.923], [-7.693, -5.44, 1.923], [0.0, 0.0, 1.923], [-3.846, 0.0, 1.923], [-3.846, -6.8, 3.846], [-7.693, -6.8, 3.846], [-7.693, -1.36, 3.846], [-3.846, -1.36, 3.846], [-1.923, -2.72, 3.846], [-5.77, -2.72, 3.846], [-9.616, -8.159, 3.846], [-5.77, -8.159, 3.846], [-1.928, -4.118, 5.756], [-5.751, -4.1, 5.728], [-9.617, -9.524, 5.75], [-5.791, -9.477, 5.835], [-0.025, 0.022, 5.73], [-3.847, -0.002, 5.795], [-7.68, -5.447, 5.819], [-3.851, -5.454, 5.761], [-7.708, -1.429, 7.551], [-9.593, -8.095, 7.606], [-3.844, -6.797, 7.688], [-5.774, -2.762, 7.648], [-1.916, -2.779, 7.684], [-3.822, -1.394, 7.736], [-5.807, -8.107, 7.813], [-7.712, -6.714, 7.836], [-9.623, -9.586, 9.357], [-3.876, -10.875, 9.332], [-5.887, -4.33, 9.403], [-3.859, -5.471, 9.628], [-7.705, -10.873, 9.708], [-5.723, -9.518, 9.724], [-1.897, -3.994, 9.723], [-7.887, -5.581, 10.008], [-4.126, -2.593, 10.51], [-7.021, -3.421, 11.052], [-7.607, -1.194, 11.27], [-9.508, -8.942, 11.56], [-4.094, -6.506, 11.724], [-5.142, -8.787, 11.981], [-1.521, -2.9, 11.962], [-8.311, -6.849, 12.135], [-5.369, -4.338, 12.367], [-4.704, -0.274, 12.267], [-10.942, -10.41, 12.761], [-7.442, -8.991, 12.785], [-3.864, -2.495, 12.955], [-7.767, -4.631, 12.983], [-2.081, -0.472, 13.335], [-2.752, -4.901, 13.562], [-6.627, -2.1, 13.572], [-5.95, -6.654, 13.712], [-10.49, -8.072, 13.858], [-5.258, -9.155, 14.277], [-1.565, -2.801, 14.31], [-8.856, -10.75, 14.506], [-8.427, -6.532, 14.426], [-5.176, -4.057, 14.668], [-7.592, -8.691, 15.276], [-11.264, -10.699, 15.296], [-3.788, -2.035, 15.34], [-7.614, -4.306, 15.378], [-3.973, -6.214, 15.64], [-2.621, -4.172, 16.226], [-6.194, -1.961, 16.168], [-6.316, -10.76, 15.983], [-9.944, -8.799, 16.317], [-6.471, -6.306, 16.279], [-9.016, -6.454, 16.933], [-5.134, -4.118, 17.221], [-1.098, -2.01, 16.808], [-8.758, -10.802, 17.166], [-4.969, -8.583, 16.85], [-3.443, -1.998, 17.754], [-11.335, -10.734, 17.872], [-7.442, -8.513, 17.757], [-3.86, -6.336, 18.051], [-7.813, -4.297, 17.814], [-2.527, -4.236, 18.706], [-6.457, -2.031, 18.742], [-6.214, -10.724, 18.65], [-10.248, -8.575, 18.759], [-6.381, -6.41, 18.74], [-8.954, -6.452, 19.498], [-5.034, -4.369, 19.742], [-1.337, -2.062, 19.463], [-9.212, -10.807, 19.726], [-5.121, -8.528, 19.466], [-7.645, -8.685, 20.342], [-3.758, -6.443, 20.62], [-7.647, -4.208, 20.365], [-3.845, -2.015, 20.35], [-11.576, -10.755, 20.526], [-2.517, -4.133, 21.15], [-6.31, -2.099, 21.256], [-6.402, -10.797, 21.488], [-10.072, -8.647, 21.247], [-6.367, -6.447, 21.22]]}, "structure_relaxed_in_r2scan": {"lattice_angstrom": [[-7.693, 0.0, 0.0], [-3.846, -10.879, 0.0], [2.526, -0.174, 37.382]], "species": ["Ga", "Ga", "Ga", "Ga", "Ga", "Ni", "Ni", "Ni", "Ni", "Ni", "Hf", "Hf", "Hf", "Hf", "Hf", "Ni", "Ni", "Ni", "Ni", "Si", "Si", "Si", "Si", "Si", "Si", "Si", "Si", "Ni", "Si", "Si", "Si", "Si", "Si", "Si", "Si", "Si", "Si", "Si", "Si", "Si", "Si", "Si", "Si", "Si", "Si", "Si", "Si", "Si", "Si", "Si", "Si", "Si", "Si", "Si", "Si", "Si", "Si", "Si", "Si", "Si", "Si", "Si", "Si", "Si", "Si", "Si", "Si", "Si", "Si", "Si", "Si", "Si", "Si", "Si", "Si", "Si", "Si", "Si", "Si", "Si", "Si", "Si", "Si", "Si", "Si", "Si", "Si", "Si", "Si", "Si", "Si", "Si", "Si", "Si", "Si", "Si", "Si", "Si", "Si", "Si", "Si", "Si", "Si", "Si", "Si", "Si", "Si", "Si", "Si", "Si", "Si", "Si", "Si", "Si", "Si", "Si", "Hf", "Ni", "Si", "Si", "Si", "Si", "Si", "Si", "Si", "Si", "Ni", "Ni", "Ni", "Ni", "Hf", "Hf", "Hf", "Hf", "Hf", "Ni", "Ni", "Ni", "Ni", "Ni", "Ga", "Ga", "Ga", "Ga", "Ga", "Ni", "Ni", "Ni", "Ni", "Ni", "Hf", "Hf", "Hf", "Hf", "Hf", "Ni", "Ni", "Ni", "Ni", "Ni", "Ga", "Ga", "Ga", "Ga", "Ga", "Ni", "Ni", "Ni", "Ni", "Ni", "Hf", "Hf", "Hf", "Hf", "Hf", "Ni", "Ni", "Ni", "Ni", "Ni"], "cartesian_positions_angstrom": [[-3.61, -6.304, -15.497], [-7.742, -8.484, -15.318], [-3.626, -10.757, -15.26], [-7.695, -4.061, -15.189], [-3.93, -1.994, -15.376], [-2.476, -3.766, -14.531], [-6.04, -9.892, -14.332], [-7.059, -6.253, -14.266], [-10.091, -8.645, -14.456], [-6.628, -1.94, -13.905], [-9.451, -6.214, -13.513], [-5.118, -4.623, -13.757], [-1.678, -1.428, -13.587], [-4.97, -7.761, -13.431], [-4.843, 0.118, -13.469], [-3.779, -10.158, -12.975], [-4.146, -2.414, -12.947], [-7.796, -8.258, -12.847], [-7.937, -4.042, -12.814], [-2.602, -3.992, -12.235], [-6.206, -9.816, -12.057], [-7.094, -6.155, -11.98], [-10.034, -8.536, -12.01], [-6.016, -2.997, -11.755], [-3.713, -6.186, -11.646], [-7.422, -1.104, -11.68], [-3.256, -1.126, -11.352], [-1.445, -2.475, -11.118], [-7.584, -5.44, -9.708], [-5.762, -3.973, -9.583], [-9.738, -9.452, -9.729], [-5.814, -9.65, -9.664], [-1.865, -4.087, -9.6], [-3.839, -5.341, -9.493], [-3.972, 0.029, -9.476], [-3.856, -10.948, -9.559], [-1.924, -2.703, -7.683], [-5.755, -8.17, -7.791], [-5.792, -2.708, -7.626], [-9.605, -8.136, -7.765], [-7.66, -6.799, -7.772], [-3.849, -6.805, -7.678], [-3.883, -1.371, -7.612], [-7.697, -1.36, -7.622], [-9.61, -9.489, -5.803], [-5.767, -9.497, -5.807], [-5.782, -4.107, -5.75], [-1.923, -4.087, -5.772], [-7.698, -5.468, -5.802], [-3.849, -5.445, -5.761], [-3.844, 0.025, -5.742], [0.004, 0.031, -5.748], [-7.693, -6.8, -3.846], [-3.846, -6.8, -3.846], [-3.846, -1.36, -3.846], [-7.693, -1.36, -3.846], [-5.77, -2.72, -3.846], [-1.923, -2.72, -3.846], [-5.77, -8.159, -3.846], [-9.616, -8.159, -3.846], [-5.77, -4.08, -1.923], [-1.923, -4.08, -1.923], [-5.77, -9.519, -1.923], [-9.616, -9.519, -1.923], [-3.846, 0.0, -1.923], [0.0, 0.0, -1.923], [-3.846, -5.44, -1.923], [-7.693, -5.44, -1.923], [-3.846, -1.36, 0.0], [-7.693, -1.36, 0.0], [-3.846, -6.8, 0.0], [-7.693, -6.8, 0.0], [-5.77, -8.159, 0.0], [-9.616, -8.159, 0.0], [-1.923, -2.72, 0.0], [-5.77, -2.72, 0.0], [-5.77, -9.519, 1.923], [-9.616, -9.519, 1.923], [-1.923, -4.08, 1.923], [-5.77, -4.08, 1.923], [-3.846, -5.44, 1.923], [-7.693, -5.44, 1.923], [0.0, 0.0, 1.923], [-3.846, 0.0, 1.923], [-3.846, -6.8, 3.846], [-7.693, -6.8, 3.846], [-7.693, -1.36, 3.846], [-3.846, -1.36, 3.846], [-1.923, -2.72, 3.846], [-5.77, -2.72, 3.846], [-9.616, -8.159, 3.846], [-5.77, -8.159, 3.846], [-1.925, -4.108, 5.76], [-5.748, -4.095, 5.734], [-9.616, -9.518, 5.759], [-5.784, -9.474, 5.834], [-0.019, 0.015, 5.742], [-3.842, 0.005, 5.781], [-7.68, -5.443, 5.808], [-3.843, -5.457, 5.767], [-7.7, -1.426, 7.581], [-9.587, -8.1, 7.631], [-3.839, -6.795, 7.698], [-5.755, -2.758, 7.657], [-1.915, -2.784, 7.703], [-3.808, -1.372, 7.716], [-5.801, -8.106, 7.808], [-7.705, -6.71, 7.819], [-9.613, -9.582, 9.402], [-3.882, -10.871, 9.372], [-5.871, -4.288, 9.446], [-3.863, -5.485, 9.656], [-7.68, -10.866, 9.701], [-5.715, -9.484, 9.741], [-1.868, -4.009, 9.747], [-7.848, -5.614, 9.999], [-4.076, -2.562, 10.524], [-7.091, -3.416, 11.078], [-7.728, -1.186, 11.317], [-9.44, -8.956, 11.613], [-4.126, -6.492, 11.764], [-5.172, -8.758, 12.02], [-1.565, -2.898, 11.996], [-8.271, -6.842, 12.152], [-5.423, -4.31, 12.434], [-4.685, -0.293, 12.358], [-10.907, -10.408, 12.765], [-7.439, -8.993, 12.839], [-3.895, -2.506, 12.946], [-7.807, -4.616, 13.027], [-2.066, -0.471, 13.392], [-2.795, -4.9, 13.581], [-6.632, -2.077, 13.625], [-5.964, -6.647, 13.764], [-10.486, -8.037, 13.862], [-5.258, -9.13, 14.306], [-1.582, -2.785, 14.314], [-8.92, -10.544, 14.524], [-8.463, -6.462, 14.432], [-5.152, -4.017, 14.75], [-7.669, -8.559, 15.33], [-11.275, -10.639, 15.34], [-3.863, -1.965, 15.37], [-7.596, -4.226, 15.397], [-3.972, -6.224, 15.692], [-2.682, -4.112, 16.215], [-6.261, -1.986, 16.26], [-6.461, -10.681, 15.977], [-10.142, -8.629, 16.405], [-6.472, -6.256, 16.299], [-9.007, -6.334, 16.928], [-5.141, -4.143, 17.324], [-1.219, -1.913, 16.778], [-8.834, -10.697, 17.143], [-5.072, -8.588, 16.9], [-3.652, -1.936, 17.849], [-11.378, -10.736, 17.922], [-7.59, -8.365, 17.781], [-3.76, -6.486, 18.104], [-7.829, -4.055, 17.786], [-2.521, -4.244, 18.671], [-6.472, -1.997, 18.752], [-6.253, -10.757, 18.644], [-10.215, -8.636, 18.858], [-6.275, -6.481, 18.767], [-8.852, -6.488, 19.474], [-4.866, -4.605, 19.829], [-1.359, -2.067, 19.448], [-9.028, -10.963, 19.716], [-5.095, -8.669, 19.511], [-7.61, -8.715, 20.325], [-3.661, -6.62, 20.728], [-7.532, -4.261, 20.3], [-3.816, -2.2, 20.454], [-11.488, -10.818, 20.593], [-2.322, -4.315, 21.069], [-6.276, -2.173, 21.298], [-6.365, -10.844, 21.242], [-9.923, -8.764, 21.374], [-6.341, -6.512, 21.247]]}}], "notes_on_the_results": {"notes": ["in all of its cells the two crystals have mixed, so the interface isn't abrupt: the barrier there is that of the mixed layer found, and not of the contact's own crystal and face, and the interface energy includes the heat of that reaction, as far as this thin cell and short search let it go", "the search could add or remove atoms at the chemical potentials given, as if from a reservoir, and the interface energy includes what that gained; had the two crystals been their only source, with pure elements left over, the same cells would give 0.84 J/m², or less if those elements reacted in turn"]}, "run_times": ["structure search with the learned potential PET-MAD, 3 runs (180 to 252 atoms): 587 to 705 s each on 16 vCPUs (Intel Xeon).", "r²SCAN relaxation in our DFT code, 2 runs (180 to 252 atoms): 780 to 845 s each on 16 vCPUs (AMD EPYC).", "r²SCAN single point in our DFT code (252 atoms): 768 s on 60 vCPUs (AMD EPYC).", "r²SCAN single point in our DFT code (180 atoms): 353 s on 16 vCPUs (AMD EPYC)."]}